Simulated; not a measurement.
{"formula": "Na2MgPaS4", "space_group": "P2/m", "property": "Bader charges", "method": {"name": "r²SCAN, with Bader's analysis of the density", "program": "our DFT code", "known_error": "In our tests on over 100 crystals, our DFT code's and VASP's mean charges of an element differed by 0.01 e in the median, and by about 0.3 e at most, in perchlorates, where our DFT code's match a calculation with all the electrons."}, "notes": ["Sites are numbered by element in the order of the structure's list, and are given only where an element's atoms differ by 0.05 e or more.", "A Bader charge is not an oxidation state: in a salt it's usually smaller, and in an alloy it also counts how the atoms share the space.", "Our own script averages the atoms' charges, and gives any maximum of the density on a bond between two like atoms of a non-metal or metalloid to those atoms.", "The values leave out spin–orbit coupling.", "The remaining notes are on the crystal's structure and ground state.", "Few compounds of Pa have been made, so a missing competing phase is likelier than usual.", "A partly filled 5f shell has several states in r²SCAN, and a calculation can end in one that is up to 0.1 eV per atom above the lowest, with another gap and another ranking of the magnetic orders.", "r²SCAN puts the filled 5f levels of protactinium too high and the empty ones too low, so the real gap may be much wider than r²SCAN's.", "r²SCAN can choose the wrong magnetic order, or give one to a crystal that really has none."], "caution": "The crystal's structure or ground state is in some doubt; see the notes after the results.", "structure": {"cell": {"a": 6.706, "b": 3.876, "c": 7.025, "beta": 108.33}, "sites": [["Na", "1a", 0, 0, 0], ["Na", "1e", 0.5, 0.5, 0], ["Mg", "1f", 0, 0.5, 0.5], ["Pa", "1g", 0.5, 0, 0.5], ["S", "2m", 0.2353, 0, 0.7177], ["S", "2n", 0.2495, 0.5, 0.2663]], "relaxed_in": "r²SCAN", "starting_structure": "a calculated one from the Alexandria database"}, "values": {"mean_charges_e": {"Na": 0.86, "Mg": 1.71, "Pa": 2.19, "S": -1.41}, "charges_of_unlike_sites_e": {"S1": -1.44, "S2": -1.38}, "mean_basin_volumes_Å3": {"Na": 9.2, "Mg": 6.0, "Pa": 19.7, "S": 32.3}}, "ground_state": {"method": "r²SCAN", "program": "our DFT code", "energy_above_hull_meV_per_atom": 36, "magnetic_order": "antiferromagnetic", "kind_of_order_is_decided_in_this_method": false}, "notes_on_the_results": {"notes": ["The remaining notes are on the crystal's structure and ground state.", "The ground state's moments on protactinium are the spins alone, without the orbital moments that spin–orbit coupling brings. The real moments on protactinium, and their order, may be quite different, or they may vanish.", "The magnetic order is undecided, since the lowest states are too close to rank with confidence."]}, "run_times": {"this_property": ["Our DFT code, r²SCAN single point with Bader charges (16 atoms, 252 k-points, spin-polarised): 70 s on 16 vCPUs (Intel Xeon)."]}}